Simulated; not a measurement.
{"formula": "Ba2Sb2O5", "space_group": "Pnma", "property": "relaxed structure and formation energy", "method": {"name": "r²SCAN", "program": "dft", "known_error": "On oxides and halides in our tests, it missed measured formation enthalpies by 0.07 eV per atom and volumes by 1% on average. Its competing phases and elements may have used any of our builds. Put on one zero, their energies agreed within 0.13 meV per atom in nine of ten, but about one magnetic run in fifty ended in another state."}, "notes": ["A learned potential took the relaxation's first steps, and DFT finished it. No distortion of lower symmetry was looked for, except any that an order of spins or orbitals brings, so the crystal may be unstable against one.", "The values with spin–orbit coupling rest on a further run, with no atom moved. All the others leave it out.", "The hull is built from a list of measured and predicted phases of these elements, in the same method. Most of those were relaxed by a learned potential and then loosely by DFT, which in a few left the potential's cell as it was.", "A label such as Ba1 counts that element's sites, in the structure's order.", "The formation energy is relative to bcc Ba, rhombohedral Sb and O₂ molecules.", "The relaxed crystal is itself among the listed phases, one from the Materials Project.", "The gap in r²SCAN is typically 20 to 30% too narrow, by our tests."], "values": {"formation_energy_eV_per_atom": -2.276, "energy_above_hull_meV_per_atom": 0, "cohesive_energy_eV_per_atom": 4.87, "band_gap_eV": 2.81, "gap_is_direct": true, "least_direct_gap_eV": 2.81, "density_g_per_cm3": 5.28, "volume_Å3_per_atom": 20.91, "magnetic_order": "none", "formation_energy_with_spin_orbit_eV_per_atom": -2.27, "band_gap_with_spin_orbit_eV": 2.81, "least_direct_gap_with_spin_orbit_eV": 2.82, "dimensions_of_bonding": 3, "is_polar": false, "nearest_neighbours_Å": {"Sb–O": 1.93, "Ba–O": 2.67}, "neighbours": {"Ba1": "6 O (2 at 2.67, 2 at 2.68 and 2 at 2.76 Å) [distorted BaO₆ trigonal prism]", "Ba2": "7 O at 2.72 to 3.05 Å", "Sb1 and Sb2": "3 O at 1.93 to 2.02 Å [SbO₃ trigonal pyramid]", "O1": "2 Sb at 2.02 Å (150° apart) and 1 Ba at 3.05 Å", "O2 and O3": "1 Sb at 1.93 Å and 3 Ba at 2.67 to 2.78 Å"}, "shortest_distances_of_other_pairs_Å": {"Ba–Sb": 3.66, "Sb–Sb": 3.79}, "lowest_mixture_of_other_formulas": [{"formula": "Ba3Sb2O6", "space_group": "P-1", "share_of_atoms": 0.611, "formation_energy_eV_per_atom": -2.399, "structure_is_from": "the Materials Project"}, {"formula": "BaSb2O4", "space_group": "C2/m", "share_of_atoms": 0.389, "formation_energy_eV_per_atom": -1.984, "structure_is_by_analogy": true}], "energy_above_that_mixture_meV_per_atom": -38}, "structure": {"cell": {"a": 14.55, "b": 6.387, "c": 8.101}, "sites": [["Ba", "4c", 0.0699, 0.25, 0.1248], ["Ba", "4c", 0.0748, 0.25, 0.6256], ["Sb", "4c", 0.3183, 0.25, 0.386], ["Sb", "4c", 0.3218, 0.25, 0.8672], ["O", "4c", 0.2843, 0.25, 0.6274], ["O", "8d", 0.0891, 0.5264, 0.3703], ["O", "8d", 0.0926, 0.5265, 0.8796]], "relaxed_in": "r²SCAN", "before_relaxation": {"source": "a calculated one from the Materials Project", "space_group": "Pnma", "cell": {"a": 14.548, "b": 6.42, "c": 8.129}, "sites": [["Ba", "4c", 0.0706, 0.25, 0.1247], ["Ba", "4c", 0.0748, 0.25, 0.6255], ["Sb", "4c", 0.3175, 0.25, 0.3858], ["Sb", "4c", 0.3207, 0.25, 0.8666], ["O", "4c", 0.284, 0.25, 0.6269], ["O", "8d", 0.09, 0.5273, 0.3705], ["O", "8d", 0.0932, 0.5276, 0.879]]}}, "notes_on_the_results": {"notes": ["Through its 6 O, Ba1 shares edges with 6 Ba and 1 Sb, and corners with 4 Sb. Through its 7 O, Ba2 shares edges with 6 Ba and 1 Sb, and corners with 6 Sb. Through its 3 O, each Sb shares an edge with 1 Ba, and corners with 5 Ba and 1 Sb (Sb–O–Sb 150°).", "Learned potentials relaxed some other structures of this formula and put them higher, and DFT didn't calculate them, so one may still be lower. The nearest are in space groups P2_1/c and Amm2, and are estimated to lie about 50 and 145 meV per atom higher.", "No moments survive from a start with parallel spins.", "The band gap is direct, at Γ. The conduction bands are as low at a point near k = (0, 0.14, 0), to within 0.01 eV. Here k is in the reciprocal axes of the conventional cell."]}, "run_times": {"relaxation_and_ground_state": ["The learned potential PET-MAD, first guess at the structure, which DFT may not use (36 atoms): 10 s on 4 vCPUs (Intel Xeon).", "r²SCAN single point, 2 runs (36 atoms): 22 s (18 k-points, spin-polarised) and 34 s (60 k-points) on 16 vCPUs.", "r²SCAN single point (36 atoms, 8 k-points): 24 s on 4 vCPUs (AMD EPYC).", "r²SCAN relaxation (36 atoms, 18 k-points, 5 steps): 18 s on 16 vCPUs (AMD EPYC).", "r²SCAN single point with band energies, 2 runs (36 atoms, 18 k-points): 25 s (bands at 20 k-points) and 46 s (bands at 81 k-points) on 16 vCPUs (AMD EPYC).", "r²SCAN+SOC single point with band energies (36 atoms, 8 k-points, bands at 14 k-points): 35 s on 16 vCPUs (AMD EPYC).", "Together these used 50 vCPU-minutes."]}}